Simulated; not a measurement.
{"step": "NiCp(NO)* → Ni(NO)* + (Cp)*", "covered_by": "Si*, 14 in the cell, or 13.4 a nm²", "abbreviations": {"Cp": "cyclopentadienyl, C5H5"}, "face": "δ-Ni₂Si(100)", "about": "Part of a network of reactions for the thermal atomic layer deposition of Ni2Si on itself. The slab was cut from the crystal at rev-vdW-DF2's lattice (a = 5.016, b = 3.715, c = 7.040 Å), and is 6.9 Å thick, with its lowest 44% of atoms held and Ni outermost. In rev-vdW-DF2 it had the lowest surface energy, by only 1 to 3%, of 57 endings of 9 low-index faces that aren't polar, each in its smallest cell, at chemical potentials midway between those of the film's equilibria with its two neighbouring solids. In rev-vdW-DF2's tests of this slab with Cl, CO and an adatom, a finer k-mesh than the energies' moved an energy of adsorption by up to 0.007 eV (0.5%), a wider cell (where the site was the same) by 0.009 eV (0.7%), and more held layers by 0.07 eV (5.0%), where the percentages are of those energies' mean size. The film is taken to be this form of the crystal, though it may grow in another, or be amorphous.", "method": "Plane-wave PAW DFT in our DFT code. rev-vdW-DF2 made the structures and vibrations, from starts that learned potentials proposed, and r²SCAN+rVV10, optB88-vdW and RPBE are single points on those structures. optB88-vdW is close kin to rev-vdW-DF2, so their agreement shows little. RPBE has no dispersion, so it binds large fragments too weakly, to the slab and to each other. A star marks what is adsorbed. Energies are electronic, with no zero-point energy unless they say so. PET-MAD ran with D3 dispersion. The slab is Ni48Si24, with its lowest 32 atoms held, in a cell of 1.05 nm² by 27.5 Å, with a dipole correction. Its k-mesh is 2×2 shifted for structures and 3×3 for energies, which are extrapolated from a Gaussian smearing of 0.2 eV. Each energy had a search for lower electronic states. rev-vdW-DF2's also tested for a magnet, and the other methods have spin only where it found one. In a bond or a structure the slab's atoms are marked (s) and the layer's (l), and z is from the slab's highest atom under the layer alone. Atoms count as bonded within 1.22 times the sum of their covalent radii plus 0.1 Å, and hollows of different stacking aren't told apart. Wavenumbers are with the slab held still, so by the reduced mass the stretch of a bond to one of its atoms is too low, by up to about half where that atom is much the lighter. The layer is held still too, so the stretch of a heavy atom's bond to one of its light atoms can be several times too low. The layer serves as the surface. Its atoms stay near their places in the lowest arrangement found in which all touch the slab, and none of the slab's moves by over about 1.8 Å. Each energy is taken against that layer alone. Whatever the equation names is added to the whole layer. Whether such a layer would form, or last at a process's temperature, isn't tested here. Each reactant and product is at its lowest found, in a cell of its own with the whole layer.", "the_layer_alone_in_rev-vdW-DF2": {"copies_by_their_bonds": {"Si to 2 Ni": 4, "Si to 3 Ni and 2 Si": 4, "Si to 2 Ni and 1 Si": 2, "Si to 3 Ni and 1 Si": 2, "Si to 1 Ni": 2}, "contacts_of_bonding_length_between_copies": {"Si–Si": 18}}, "search": "The learned potential PET-MAD began 32 scans, and refined the lowest. DFT tried 1 of its lowest paths, and a lower one may exist. Moves between sites are taken to be faster than the step.", "known_errors": ["Against 15 barriers of small molecules on Ru, Rh, Ir and NiAl, derived from measurements (three are those of functionals that match molecular beams, one of them RPBE), the mean absolute error was 0.41 eV (46% of the mean size) in rev-vdW-DF2, 0.50 (55%) in r²SCAN+rVV10, 0.35 (39%) in optB88-vdW and 0.16 (18%) in RPBE. On average rev-vdW-DF2 put the 7 from the gas 0.56 eV (77%) too low, the 5 splittings on the surface 0.29 eV (31%) too low and the 3 recombinations 0.28 eV (22%) too high. In rev-vdW-DF2, 29 differences between them of over 0.2 eV (0.87 on average) were 58% off, and 86% had the right sign. So rev-vdW-DF2 missed our pass mark (0.2 eV and 25%, with differences under 50% off and 85% right in sign). RPBE met it. Trends between faces are barely tested. No measured case had a halogen, a precursor or a large ligand, or was on Mo or a silicide.", "In all 26 whole reactions that were checked against tabulated enthalpies (of metal halides, carbonyls and RuO₄), all four methods put the way from the gaseous precursor to the film too far uphill, by a mean 1.6 to 1.9 eV a molecule (47% to 57% of the mean size). Their spread doesn't show this error, and how it's shared among the steps is unknown.", "That check is of clean faces. Among spectators only two values were checked, water's binding among O on Ru and CO's barrier to burning among O on Rh (with 0.44 of a layer, against the measured 0.5), and the mean absolute error was 0.18 eV (20% of the mean size) in rev-vdW-DF2, 0.33 (37%) in r²SCAN+rVV10, 0.18 (21%) in optB88-vdW and 0.27 (30%) in RPBE. These are too few for a pass.", "A lower arrangement may exist. A fragment that is no step's reactant has seldom had such a start.", "Of 161 random states and tops on covered faces, a search twice as long from another seed found one lower by over 0.1 eV for 29 (18%), by 1.12 eV at most, and only a higher one for 25. It found one for 1 of the 2 that had none.", "In 14 random cases with no spin in the narrower cells, VASP's r²SCAN+rVV10 gave the saddles' heights over their two ends within 0.008 eV of this program's on average (1.0% of their mean size), and 0.04 eV at worst."], "outcome": "The top is a saddle that was converged on DFT's forces, with a negative curvature along its mode. DFT relaxations from its two sides gave the structures before and after it. Those could stop at 0.05 eV/Å, so either may be a shelf and no true minimum. It's the highest point of a path of several stages, not all of which DFT followed. The reactants are still whole on both sides of this saddle, so it only changes how they're bound. A further search went on from there towards the products, and its top lies 0.78 eV lower in rev-vdW-DF2.", "top_above_the_reactants_eV": {"covered": {"rev-vdW-DF2": 1.56, "r²SCAN+rVV10": 1.72, "optB88-vdW": 1.61, "RPBE": 1.31, "range": "0.41 eV, 26% of their mean size (0.16 eV without RPBE)"}, "clean": {"rev-vdW-DF2": 1.08, "r²SCAN+rVV10": 1.2, "optB88-vdW": 1.05, "RPBE": 1.0}}, "top_above_the_free_molecule_eV": {"covered": {"rev-vdW-DF2": -1.23, "r²SCAN+rVV10": -1.55, "optB88-vdW": -1.34, "RPBE": 0.08, "range": "1.63 eV, 155% of their mean size (0.32 eV without RPBE)", "signs": "differ, but only by RPBE's"}, "clean": {"rev-vdW-DF2": -1.85, "r²SCAN+rVV10": -2.07, "optB88-vdW": -1.82, "RPBE": -0.34}}, "rise_of_the_top_from_the_clean_face_eV": {"rev-vdW-DF2": 0.62, "r²SCAN+rVV10": 0.52, "optB88-vdW": 0.47, "RPBE": 0.42, "range": "0.20 eV, 39% of their mean size (0.15 eV without RPBE)", "signs": "agree"}, "rates": {"about": "By transition-state theory, at kT/h over the highest in free energy of the top and the two sides, with no tunnelling, diffusion or count of equivalent paths. Where two fragments meet, a constant is per site, and is to be multiplied by both coverages. The adsorbate's atoms vibrate harmonically on a rigid slab, with imaginary modes and those under 50 cm⁻¹ raised to that, which understates the entropy of what is loosely bound. They leave out the layer's own vibrations and the entropy of its arrangements. The products apart have no energy here, so no rise to them is counted.", "°C": [200, 300, 400], "forward": {"rev-vdW-DF2_zero_point_change_to_the_top_eV": -0.09, "rev-vdW-DF2_prefactor_over_the_top_at_300_°C_per_s": "1.1e+13", "log10_rate_constant_per_s": {"rev-vdW-DF2": [-2.7, 0.1, 2.1], "r²SCAN+rVV10": [-4.5, -1.4, 0.8], "optB88-vdW": [-3.3, -0.4, 1.6], "RPBE": [-0.1, 2.2, 3.9], "range": [4.4, 3.6, 3.1], "range_without_RPBE": [1.8, 1.5, 1.3]}}, "from_the_gas": {"about": "Of an ideal gas that is trapped at every collision, and then either leaves or takes this step, on 15 sites a nm².", "collisions_per_site_and_s_at_10_Pa": [6500.0, 5900.0, 5500.0], "log10_chance_per_collision": {"rev-vdW-DF2": [0.0, 0.0, 0.0], "r²SCAN+rVV10": [0.0, 0.0, 0.0], "optB88-vdW": [0.0, 0.0, 0.0], "RPBE": [-5.5, -5.3, -5.1], "range": [5.5, 5.3, 5.1], "range_without_RPBE": [0.0, 0.0, 0.0]}}}, "in_rev-vdW-DF2": {"apart": {"NiCp(NO)*": "Ni to 2 Si; N to 2 Si; O to 1 Si"}, "along_the_path": {"before": {"eV_against_the_top_on_the_structures_mesh": -0.92, "parting_Ni1–C2_Å": 2.16, "bonded": "Ni to 2 Si; N to 1 Si; O to 1 Si"}, "top": {"eV_against_the_top_on_the_structures_mesh": 0.0, "parting_Ni1–C2_Å": 2.07, "bonded": "Ni to 2 Si; N to 1 Si; O to 1 Si"}, "after": {"eV_against_the_top_on_the_structures_mesh": -0.9, "parting_Ni1–C2_Å": 2.07, "bonded": "Ni to 2 Si; C to 1 Si; N to 1 Si; O to 1 Si"}}, "at_the_top": {"bonds_to_the_slab_Å": {"Ni1–Si(l)": [2.19, 2.33], "N12–Si(l)": [1.8], "O13–Si(l)": [1.71]}, "own_bonds_Å": {"Ni1–C2": 2.07, "Ni1–C4": 2.19, "C2–C4": 1.43, "C4–C6": 1.45, "C6–C8": 1.41, "C2–C10": 1.43, "C8–C10": 1.41, "Ni1–N12": 1.84, "N12–O13": 1.45}, "bader_charge_e": -1.86, "bader_charges_e": {"Ni1": 0.22, "C2": -0.15, "C4": -0.14, "C6": -0.07, "C8": -0.05, "C10": -0.05, "N12": -0.86, "O13": -0.96}, "work_function_eV": {"the_layer_alone": 4.92, "with_it": 4.61}, "wavenumbers_cm-1": "61i 54 66 93 123 162 179 195 223 278 320 331 522 576 591 676 695 702 723 749 791 802 803 857 969 997 1027 1035 1094 1242 1282 1299 1391 1417 3086 3107 3119 3126 3137", "structure_Å": "Ni1 0.00 0.00 3.19; C2 1.05 0.25 4.95; H3 0.35 0.90 5.49; C4 0.92 -1.17 4.80; H5 0.15 -1.78 5.26; C6 2.23 -1.67 4.42; H7 2.52 -2.71 4.44; C8 3.09 -0.56 4.26; H9 4.14 -0.61 3.97; C10 2.38 0.61 4.57; H11 2.77 1.62 4.53; N12 -0.45 1.58 2.35; O13 -1.73 2.13 2.76; Si(l) 0.86 -0.84 1.35; Si(l) -1.20 -1.78 2.28; Si(l) 0.16 2.20 0.78; Si(l) -2.80 2.44 1.47"}}, "notes": ["NiCp(NO)* is bound differently on the clean face (Ni to 3 Ni and 2 Si; C to 1 Ni (×4); N to 1 Ni), so the two faces' values are of unlike states."], "doubts": ["Some of these results are doubtful; see the notes after them."], "notes_on_the_results": {"doubts": ["In rev-vdW-DF2 1 of 4 starts of NiCp(NO)* didn't stay as they were. The lowest of those became NiCpN* + O*, 1.91 eV below the given state, which may be short-lived.", "NiCp(NO)* on the clean face has a ring that lies on the slab, and holds its Ni by only one carbon, so it's well on the way to splitting.", "The top moves an atom of the slab or the layer by 0.8 Å, so it doesn't simply lie on the face as that was cut."]}, "run_times": ["a search for a fragment's layers with the learned potential PET-MAD (97 atoms): 3,870 s on 16 vCPUs (AMD EPYC).", "anneals by molecular dynamics, and relaxations with a learned potential, and not DFT (86 atoms): 100 s on one shared H100.", "relaxations with a learned potential, and not DFT (86 atoms): 1 s on one shared H100.", "rev-vdW-DF2 relaxation of a slab in our DFT code, 5 runs (86 atoms): 56 to 109 s each on 16 vCPUs (AMD EPYC, Intel Xeon).", "rev-vdW-DF2 single point on a slab in our DFT code, with a search for lower electronic states, 4 runs (86 to 99 atoms): 29 to 423 s each on 16 vCPUs (AMD EPYC, Intel Xeon).", "a search for a fragment's poses with the learned potential PET-MAD (99 atoms): 1,593 s on 16 vCPUs (Intel Xeon).", "a search for a step's saddles with the learned potential PET-MAD, 2 runs (99 atoms): 1,918 to 2,142 s each on 16 vCPUs (AMD EPYC, Intel Xeon).", "rev-vdW-DF2 search for a saddle and its ends in our DFT code, with the learned potential PET-MAD choosing the steps, 2 runs (99 atoms): 468 to 1,110 s each on 16 vCPUs (AMD EPYC).", "r²SCAN+rVV10 single point on a slab in our DFT code, with a search for lower electronic states, 2 runs (86 to 99 atoms): 155 to 289 s each on 16 vCPUs (AMD EPYC).", "optB88-vdW single point on a slab in our DFT code, with a search for lower electronic states, 2 runs (86 to 99 atoms): 95 to 109 s each on 16 vCPUs (Intel Xeon).", "RPBE single point on a slab in our DFT code, with a search for lower electronic states, 2 runs (86 to 99 atoms): 47 to 68 s each on 16 vCPUs (AMD EPYC, Intel Xeon).", "rev-vdW-DF2 force constants of an adsorbate by finite differences in our DFT code, 3 runs (99 atoms): 415 to 1,675 s each on 16 vCPUs (AMD EPYC, Intel Xeon)."]}